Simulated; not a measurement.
{"formula": "Y6Ir2Sn", "space_group": "Immm", "property": "electric field gradients and quadrupole couplings", "method": {"name": "r²SCAN", "program": "dft", "known_error": "These runs use's own PAW data, which differ from the ground state's."}, "notes": ["The gradients are for atoms at rest. Vzz is the tensor's principal value of largest size. A coupling is the size of eQVzz/h, for the isotope's tabulated quadrupole moment Q (Stone, IAEA, INDC(NDS)-0833, 2021). A site's number counts its element's sites in the structure's order.", "Spin–orbit coupling is left out, which can move the gradients at and beside Ir and Sn. In our tests it moved some heavy elements' by next to nothing, and Bi's in Bi₂Se₃ by over half."], "values": {"sites": {"Y1": {"Vzz_1e21_V_per_m2": 4.42, "asymmetry": 0.34}, "Y2": {"Vzz_1e21_V_per_m2": -0.43, "asymmetry": 0.52}, "Y3": {"Vzz_1e21_V_per_m2": -11.9, "asymmetry": 0.16}, "Ir1": {"Vzz_1e21_V_per_m2": 46.0, "asymmetry": 0.54, "Vzz_axis": "along c", "isotope": "191Ir", "quadrupole_coupling_size_MHz": 908, "highest_NQR_line_MHz": 476}, "Ir2": {"Vzz_1e21_V_per_m2": -19.5, "asymmetry": 0.67, "Vzz_axis": "along b", "isotope": "191Ir", "quadrupole_coupling_size_MHz": 386, "highest_NQR_line_MHz": 207}, "Sn1": {"Vzz_1e21_V_per_m2": 4.32, "asymmetry": 0.57}, "Sn2": {"Vzz_1e21_V_per_m2": 11.1, "asymmetry": 0.48}}}, "structure": {"cell": {"a": 9.516, "b": 9.699, "c": 10.307}, "sites": [["Y", "8l", 0, 0.2938, 0.2371], ["Y", "8m", 0.1885, 0, 0.1705], ["Y", "8n", 0.2831, 0.3184, 0], ["Ir", "4g", 0, 0.165, 0], ["Ir", "4i", 0, 0, 0.3732], ["Sn", "2b", 0, 0.5, 0.5], ["Sn", "2d", 0.5, 0, 0.5]], "relaxed_in": "r²SCAN", "starting_structure": "a calculated one from the Alexandria database"}, "ground_state": {"method": "r²SCAN", "program": "dft", "energy_above_hull_meV_per_atom": 44, "magnetic_order": "none"}, "notes_on_the_results": {"notes": ["By Löwdin's projections in the DFT code, Ir1's d orbitals hold 8.12 electrons, and dxy + dx²−y² − (dxz + dyz)/2 − dz² is −0.04, with z along the axis of Vzz; Ir2's d orbitals hold 8.15 electrons, and dxy + dx²−y² − (dxz + dyz)/2 − dz² is +0.01, with z along the axis of Vzz. These counts move charge from anions to cations, so they compare only between sites with like neighbours, and to about 0.03 electron. A positive imbalance makes Vzz more positive, but uneven p orbitals, which aren't counted, often outweigh it.", "The gradient at Ir1 and Ir2 is less sure than the known error says.", "At Y1, Y2, Y3, Sn1 and Sn2, a coarser mesh of k-points may change the gradient by up to a quarter, or by 0.04 × 10²¹ V/m² where it is small."]}, "run_times": {"this_property": ["r²SCAN single point with electric field gradients (18 atoms, 500 k-points): 5.4 min on 4 vCPUs (Intel Xeon).", "r²SCAN single point with electric field gradients on a coarser k-mesh as a check (18 atoms, 192 k-points): 2.5 min on 4 vCPUs (Intel Xeon).", "r²SCAN single point (18 atoms, 192 k-points): 31 s on 16 vCPUs (Intel Xeon).", "Together these used 40 vCPU-minutes."]}}